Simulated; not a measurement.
{"subject": "A step of wet etching: the In–P bond of InCl₂(H₂O)–PH₂, attacked in water by HCl, with 3 further water molecules", "context": "The cluster is a free molecule that stands for one site of InP, with no lattice to hold it. A metal starts with at most four neighbours here, fewer than it has in many solids, and so may react far more easily than its film. Its levels include its uptake of water, which is taken to be fast, so they aren't like for like with a nonmetal's. It can take up only the case's own few waters, which it shares with any second metal, so it may still have too few. The etchant is met in hydrochloric acid and the SC-2 clean. Clusters and etchants are crossed systematically, so this needn't be a workable etch, and one step's rate isn't a film's etch rate.", "cluster_smiles": "[OH2]->[In:1]([Cl])([Cl])[PH2:2]", "etchant_smiles": "[ClH:3]", "numbered_atoms": "1 is the centre, 2 leaves it, and 3 or an atom like it attacks. Protons on N, O, S and halogens are free to move, so the names are of the starting forms.", "total_charge": 0, "method": {"search": "A learned potential (OrbMol-v2), with a correction for the solvent that we fitted to DFT, searched at random for the complexes, intermediates and saddles, with protons passing directly or by way of the other molecules. It kept only paths on which the named etchant breaks the named bond, though a water may bind the centre too, and which leave the cluster's other bonds whole. So an attack by another of the molecules, on another bond or on a capping group may be faster. Most of that search ran on a quicker network that we taught to copy the potential, which then refined the lowest. A second search tried more of the waters on each metal, and other ways of sharing them and their protons, at the minima and saddles of the likelier paths, and a third did so again at those that then seemed to decide the barrier. DFT converged those that seemed clearly lower, and ωB97M-V chose among them. B3LYP-D4 binds each of a metal's ligands about 10 kJ/mol more weakly than ωB97M-V. That, and its liking for H₃O⁺, were then allowed for in choosing those forms, the paths and the side wells. All structures are closed shells, so no path by way of radicals, or of the solid's own electrons and holes, was searched.", "structures_and_vibrations": "B3LYP-D4 in PySCF, in a C-PCM continuum of water with SMD's radii (but at least 2 Å for metals), then converged the lowest candidates, followed each saddle downhill to both its ends by relaxations in short steps, and gave the vibrations, by differences of its forces. Its basis is def2-SVP on H to F, and def2-TZVP on heavier atoms without the main groups' f functions, with diffuse functions on N, chalcogens and halogens. Every structure, vibration and energy here is from DFT or beyond. ", "energies": "Final energies are single points by PySCF, in the def2-TZVPD basis with density fitting, in SMD's continuum of water at 25 °C, with SMD18's radii for Br and I and at least 2 Å for each metal. Elements past Kr have def2's scalar-relativistic core potentials, and there is no other relativity, no spin–orbit coupling and no counterpoise correction. The second continuum is C-PCM, with 1.2 times the van der Waals radii (1.32 Å for H, and at least 2.4 Å for metals) and no surface tensions. The values in a vacuum are on the same structures. There most ions with two or more negative charges don't bind their last electrons, which only the basis holds in. CCSD(T) is a composite estimate of its basis limit in a vacuum, with ωB97M-V's solvation energy added: Hartree–Fock in quadruple zeta, MP2's correlation extrapolated from triple and quadruple zeta (both by PySCF), and Psi4's DLPNO-CCSD(T) less its local MP2 in triple zeta, with its normal cut-offs, but for a tight one on pairs and looser ones on triples. The bases are jun-cc-pV(n+d)Z for H, B to F and Al to Cl, cc-pwCVnZ for the d block, and aug-cc-pwCVnZ less its highest diffuse shell for the heavier p block, with core potentials from Cu on. The d block's outer cores and the heavier p block's d shells are correlated, and other cores are frozen. On 14 small reactions of ours, the local approximation was 0.014 eV (0.6% of their mean size) from canonical CCSD(T) on average, and at most 0.04 eV (3%), and bound every complex a little too weakly.", "charges_and_bond_orders": "Charges, Wiberg's bond orders (both in intrinsic atomic orbitals) and frontier levels are ωB97M-V's in SMD. Atoms are numbered by their lines in that point's own structure, and angles are in degrees.", "free_energies": "A free energy adds to each method's energy the zero-point and thermal terms of a rigid rotor and harmonic oscillator, with Grimme's free-rotor entropy for soft modes, at 1 mol/L. Each state is the lowest arrangement that was found for it, with no symmetry number or entropy of conformers, so values are for one bond. Changes of conformer and of hydrogen bonds, the moves of protons away from an intermediate's centre or within the reactants' and products' complexes, and a metal's uptake of water are all taken to be fast.", "barriers_and_rates": "The barrier is the largest rise in free energy along the path, from the separate reactants, their complex, or any intermediate that is reached before that rise's top. B3LYP-D4, with estimated thermal terms, judges which minima off the path are so reached. But where such a minimum seemed deep enough to raise the barrier, and its way in lay within about 30 kJ/mol of that top, ωB97M-V at 25 °C settles it for all methods. Every method's barrier is along the path that is lowest by ωB97M-V, which needn't be its own lowest. Rates are Eyring's, with no tunnelling or recrossing. The continuum is that of pure water at 25 °C at every temperature, which is a rough stand-in for a hot or concentrated bath, and its own entropy is counted in the energy. Bringing molecules together costs a gas's entropy here, so a barrier from the separate reactants probably grows too fast with temperature, by roughly 15 kJ/mol in 100 K, and these rates give no reliable activation energy."}, "known_errors": "These calculations missed their check against measurements, in every method. On 31 measured rates of molecules in water, ωB97M-V's barriers are 13 kJ/mol (17%) off on average, which is over a hundredfold in rate. It orders 49 of 53 clearly different pairs of molecules' rates rightly, but its differences are about as far off as the measured ones are large. Against 19 etch rates of Si, Ge and their compounds, each taken as one site's barrier, it's 27 kJ/mol (30%) off, and orders only 16 of 21 clear pairs rightly, so it doesn't predict selectivities. Its 22 activation energies are 30 kJ/mol (51%) too low on average. No molecule tested an oxidation, fluoride's attack on Si, or any bond of Si or Ge but Si–O, and nothing tested HfO₂, ZrO₂, a low-k film or any III–V compound but AlN. For metals, ωB97M-V's barriers are 15 kJ/mol (29%) too low on average for eight exchanges on dissolved Al and Ga. Against nine etch rates of metals' oxides they are 44 (54%) too low, and order only 8 of 14 clear pairs rightly. In our own tests, three new searches in place of the one, with an earlier and less thorough way of following them up, moved 102 barriers by 4 kJ/mol (6%) on average, 13 of them by over 10, and by at most 26. Converging and vibrating the structures again in a triple-zeta basis on every atom moved 21 smaller cases' barriers by 1.2 kJ/mol (1.4%) on average, and by at most 4. The forces leave out the grid's response. Adding it, on a finer grid, moved 34 structures' free energies by 0.3 kJ/mol on average (0.4% of a typical barrier), and by at most 3.", "separate_reactants": {"about": "The zero of every level is the cluster alone at 1 mol/L, and the etchant together with its waters at 1 mol/L, each in the continuum. That leaves out the coming together of Cl⁻ and H₃O⁺ from a dilute bath, whose free energy is +22 kJ/mol by ωB97M-V at 1 mol/L, from three waters round each. Its metal has taken up no more water there, so the other levels include any that it then binds.", "cluster": {"centre": "In2", "centre's_charge": 1.11, "centre's_neighbours": [{"atoms": "In2–P3", "group": "PH₂, which leaves", "length_ang": 2.5, "bond_order": 0.93, "charge": -0.23}, {"atoms": "In2–O1", "group": "OH₂", "length_ang": 2.284, "bond_order": 0.26, "charge": -0.72, "hydrogen_bonds_accepted": 0, "angle_from_the_leaving_atom": 105}, {"atoms": "In2–Cl4", "group": "Cl", "length_ang": 2.434, "bond_order": 0.69, "charge": -0.54, "hydrogen_bonds_accepted": 0, "angle_from_the_leaving_atom": 123}, {"atoms": "In2–Cl5", "group": "Cl", "length_ang": 2.432, "bond_order": 0.68, "charge": -0.54, "hydrogen_bonds_accepted": 0, "angle_from_the_leaving_atom": 124}], "highest_filled_eV": -9.308, "lowest_empty_eV": 0.065}, "etchant_with_its_waters": {"molecules": "Cl⁻ + H₃O⁺ + 2 H₂O", "highest_filled_eV": -9.665}}, "mechanism": "binding first: the metal takes a new group, beside its waters or in place of one, and the bond breaks afterwards", "lowest_path_found": [{"point": "the reactants' complex", "molecules": "InH₄POCl₂ + Cl⁻ + H₃O⁺ + 2 H₂O", "free_energy_at_25_C_kJ_per_mol": {"ωB97M-V": 15.9, "PBE0-D3(BJ)": 11.9, "r²SCAN-D4": 14.7, "LC-ωPBE-D3(BJ)": 15.7, "ωB97M-V in C-PCM": 17.3}, "energy_without_thermal_terms_by_ωB97M-V_kJ_per_mol": -48.0, "centre": "In2", "centre's_charge": 1.08, "centre's_neighbours": [{"atoms": "In2–P5", "group": "PH₂, which leaves", "length_ang": 2.501, "bond_order": 0.93, "charge": -0.22}, {"atoms": "In2–O1", "group": "OH₂", "length_ang": 2.229, "bond_order": 0.31, "charge": -0.74, "hydrogen_bonds_accepted": 0, "angle_from_the_leaving_atom": 108}, {"atoms": "In2–Cl3", "group": "Cl", "length_ang": 2.427, "bond_order": 0.71, "charge": -0.52, "hydrogen_bonds_accepted": 0, "angle_from_the_leaving_atom": 125}, {"atoms": "In2–Cl4", "group": "Cl", "length_ang": 2.485, "bond_order": 0.61, "charge": -0.53, "hydrogen_bonds_accepted": 1, "angle_from_the_leaving_atom": 120}]}, {"point": "saddle 1", "what": "Between the two ends of its descents, In2–Cl6 forms.", "unstable_mode_per_cm": "55i", "that_mode_mostly_changes": ["In2–Cl6"], "free_energy_at_25_C_kJ_per_mol": {"ωB97M-V": 23.7, "PBE0-D3(BJ)": 23.2, "r²SCAN-D4": 22.8, "LC-ωPBE-D3(BJ)": 25.7, "ωB97M-V in C-PCM": 16.3}, "energy_without_thermal_terms_by_ωB97M-V_kJ_per_mol": -38.3, "centre": "In2", "centre's_charge": 1.03, "centre's_neighbours": [{"atoms": "In2–P5", "group": "PH₂, which leaves", "length_ang": 2.502, "bond_order": 0.93, "charge": -0.22}, {"atoms": "In2–O1", "group": "OH₂", "length_ang": 2.233, "bond_order": 0.3, "charge": -0.73, "hydrogen_bonds_accepted": 0, "angle_from_the_leaving_atom": 116}, {"atoms": "In2–Cl3", "group": "Cl", "length_ang": 2.476, "bond_order": 0.63, "charge": -0.57, "hydrogen_bonds_accepted": 0, "angle_from_the_leaving_atom": 115}, {"atoms": "In2–Cl4", "group": "Cl", "length_ang": 2.48, "bond_order": 0.6, "charge": -0.51, "hydrogen_bonds_accepted": 1, "angle_from_the_leaving_atom": 124}, {"atoms": "In2–Cl6", "group": "Cl", "length_ang": 3.155, "bond_order": 0.2, "charge": -0.71, "hydrogen_bonds_accepted": 2, "angle_from_the_leaving_atom": 82}]}, {"point": "intermediate 1", "what": "an intermediate with the bond whole, and a new group other than water on the metal", "molecules": "InH₂PCl₃⁻ + H₃O⁺ + 3 H₂O", "free_energy_at_25_C_kJ_per_mol": {"ωB97M-V": -16.0, "PBE0-D3(BJ)": -22.3, "r²SCAN-D4": -17.4, "LC-ωPBE-D3(BJ)": -18.3, "ωB97M-V in C-PCM": -21.0}, "energy_without_thermal_terms_by_ωB97M-V_kJ_per_mol": -70.9, "centre": "In2", "centre's_charge": 0.96, "centre's_neighbours": [{"atoms": "In2–P5", "group": "PH₂, which leaves", "length_ang": 2.513, "bond_order": 0.92, "charge": -0.23}, {"atoms": "In2–Cl3", "group": "Cl", "length_ang": 2.476, "bond_order": 0.61, "charge": -0.53, "hydrogen_bonds_accepted": 1, "angle_from_the_leaving_atom": 115}, {"atoms": "In2–Cl4", "group": "Cl", "length_ang": 2.475, "bond_order": 0.61, "charge": -0.53, "hydrogen_bonds_accepted": 1, "angle_from_the_leaving_atom": 116}, {"atoms": "In2–Cl6", "group": "Cl", "length_ang": 2.479, "bond_order": 0.6, "charge": -0.53, "hydrogen_bonds_accepted": 1, "angle_from_the_leaving_atom": 118}]}, {"point": "saddle 2", "what": "Between the two ends of its descents, H17 moves from O8 to P5.", "unstable_mode_per_cm": "932i", "that_mode_mostly_changes": ["O8–H17", "P5–H17"], "free_energy_at_25_C_kJ_per_mol": {"ωB97M-V": 33.0, "PBE0-D3(BJ)": 19.3, "r²SCAN-D4": 23.1, "LC-ωPBE-D3(BJ)": 16.8, "ωB97M-V in C-PCM": 24.3}, "energy_without_thermal_terms_by_ωB97M-V_kJ_per_mol": -16.4, "centre": "In2", "centre's_charge": 1.04, "centre's_neighbours": [{"atoms": "In2–P5", "group": "PH₃, which leaves", "length_ang": 2.531, "bond_order": 0.73, "charge": 0.04}, {"atoms": "In2–Cl3", "group": "Cl", "length_ang": 2.446, "bond_order": 0.65, "charge": -0.51, "hydrogen_bonds_accepted": 1, "angle_from_the_leaving_atom": 112}, {"atoms": "In2–Cl4", "group": "Cl", "length_ang": 2.442, "bond_order": 0.65, "charge": -0.52, "hydrogen_bonds_accepted": 1, "angle_from_the_leaving_atom": 111}, {"atoms": "In2–Cl6", "group": "Cl", "length_ang": 2.418, "bond_order": 0.71, "charge": -0.51, "hydrogen_bonds_accepted": 0, "angle_from_the_leaving_atom": 118}], "other_changing_bonds": [{"atoms": "P5–H17", "length_ang": 1.593, "bond_order": 0.66}, {"atoms": "O8–H17", "length_ang": 1.375, "bond_order": 0.28}]}, {"point": "intermediate 2", "what": "an intermediate with the bond whole, and a new group other than water on the metal", "molecules": "InH₇PO₂Cl₃ + 2 H₂O", "free_energy_at_25_C_kJ_per_mol": {"ωB97M-V": -31.9, "PBE0-D3(BJ)": -15.4, "r²SCAN-D4": -24.6, "LC-ωPBE-D3(BJ)": -38.8, "ωB97M-V in C-PCM": -47.4}, "energy_without_thermal_terms_by_ωB97M-V_kJ_per_mol": -85.4, "centre": "In2", "centre's_charge": 1.11, "centre's_neighbours": [{"atoms": "In2–P5", "group": "PH₃, which leaves", "length_ang": 2.73, "bond_order": 0.45, "charge": 0.2}, {"atoms": "In2–O1", "group": "OH₂", "length_ang": 2.292, "bond_order": 0.27, "charge": -0.75, "hydrogen_bonds_accepted": 0, "angle_from_the_leaving_atom": 84}, {"atoms": "In2–Cl3", "group": "Cl", "length_ang": 2.529, "bond_order": 0.56, "charge": -0.57, "hydrogen_bonds_accepted": 1, "angle_from_the_leaving_atom": 88}, {"atoms": "In2–Cl4", "group": "Cl", "length_ang": 2.499, "bond_order": 0.59, "charge": -0.58, "hydrogen_bonds_accepted": 0, "angle_from_the_leaving_atom": 87}, {"atoms": "In2–Cl6", "group": "Cl", "length_ang": 2.464, "bond_order": 0.64, "charge": -0.56, "hydrogen_bonds_accepted": 0, "angle_from_the_leaving_atom": 172}, {"atoms": "In2–O8", "group": "OH₂", "length_ang": 2.332, "bond_order": 0.24, "charge": -0.74, "hydrogen_bonds_accepted": 0, "angle_from_the_leaving_atom": 85}]}, {"point": "saddle 3", "what": "Between the two ends of its descents, In2–P5 breaks.", "unstable_mode_per_cm": "43i", "that_mode_mostly_changes": ["In2–P5"], "free_energy_at_25_C_kJ_per_mol": {"ωB97M-V": -17.6, "PBE0-D3(BJ)": 4.0, "r²SCAN-D4": -6.1, "LC-ωPBE-D3(BJ)": -18.1, "ωB97M-V in C-PCM": -28.4}, "energy_without_thermal_terms_by_ωB97M-V_kJ_per_mol": -69.5, "centre": "In2", "centre's_charge": 1.19, "centre's_neighbours": [{"atoms": "In2–P5", "group": "PH₃, which leaves", "length_ang": 3.851, "bond_order": 0.08, "charge": 0.06}, {"atoms": "In2–O1", "group": "OH₂", "length_ang": 2.224, "bond_order": 0.3, "charge": -0.74, "hydrogen_bonds_accepted": 0, "angle_from_the_leaving_atom": 68}, {"atoms": "In2–Cl3", "group": "Cl", "length_ang": 2.463, "bond_order": 0.64, "charge": -0.55, "hydrogen_bonds_accepted": 0, "angle_from_the_leaving_atom": 69}, {"atoms": "In2–Cl4", "group": "Cl", "length_ang": 2.424, "bond_order": 0.69, "charge": -0.53, "hydrogen_bonds_accepted": 0, "angle_from_the_leaving_atom": 168}, {"atoms": "In2–Cl6", "group": "Cl", "length_ang": 2.438, "bond_order": 0.68, "charge": -0.53, "hydrogen_bonds_accepted": 0, "angle_from_the_leaving_atom": 82}, {"atoms": "In2–O8", "group": "OH₂", "length_ang": 2.273, "bond_order": 0.27, "charge": -0.74, "hydrogen_bonds_accepted": 0, "angle_from_the_leaving_atom": 91}]}, {"point": "the products' complex", "molecules": "InH₆O₃Cl₃ + H₃P + H₂O", "free_energy_at_25_C_kJ_per_mol": {"ωB97M-V": -36.7, "PBE0-D3(BJ)": -9.6, "r²SCAN-D4": -24.6, "LC-ωPBE-D3(BJ)": -34.6, "ωB97M-V in C-PCM": -52.3}, "energy_without_thermal_terms_by_ωB97M-V_kJ_per_mol": -89.0, "centre": "In2", "centre's_charge": 1.21, "centre's_neighbours": [{"atoms": "In2–P5", "group": "PH₃, which leaves", "length_ang": 4.574, "bond_order": 0, "charge": 0.07}, {"atoms": "In2–O1", "group": "OH₂", "length_ang": 2.302, "bond_order": 0.25, "charge": -0.74, "hydrogen_bonds_accepted": 0}, {"atoms": "In2–Cl3", "group": "Cl", "length_ang": 2.472, "bond_order": 0.63, "charge": -0.57, "hydrogen_bonds_accepted": 0}, {"atoms": "In2–Cl4", "group": "Cl", "length_ang": 2.476, "bond_order": 0.62, "charge": -0.57, "hydrogen_bonds_accepted": 0}, {"atoms": "In2–Cl6", "group": "Cl", "length_ang": 2.47, "bond_order": 0.64, "charge": -0.56, "hydrogen_bonds_accepted": 0}, {"atoms": "In2–O8", "group": "OH₂", "length_ang": 2.299, "bond_order": 0.25, "charge": -0.73, "hydrogen_bonds_accepted": 0}, {"atoms": "In2–O9", "group": "OH₂", "length_ang": 2.311, "bond_order": 0.24, "charge": -0.72, "hydrogen_bonds_accepted": 0}]}], "barrier": {"at_25_C_kJ_per_mol": {"ωB97M-V": 49.0, "PBE0-D3(BJ)": 41.5, "r²SCAN-D4": 40.5, "LC-ωPBE-D3(BJ)": 35.1, "ωB97M-V in C-PCM": 45.3}, "range_over_the_methods_kJ_per_mol": 13.9, "that_range_as_percent_of_ωB97M-V's_barrier": 28, "by_ωB97M-V_it_runs": "from intermediate 1 to saddle 2", "its_parts_by_ωB97M-V_kJ_per_mol": {"energy_in_a_vacuum": 72.8, "the_continuum": -18.3, "zero_point_energy": -9.0, "thermal_enthalpy": -2.6, "minus_T_times_entropy": 6.1}, "the_same_rise_by_the_structures'_B3LYP-D4_kJ_per_mol": 38.6}, "rates": [{"celsius": 25, "barrier_by_ωB97M-V_kJ_per_mol": 49.0, "log10_of_the_rate_per_second_with_1_mol_per_L_of_etchant_with_its_parts_together": {"ωB97M-V": 4.2, "PBE0-D3(BJ)": 5.5, "r²SCAN-D4": 5.7, "LC-ωPBE-D3(BJ)": 6.6, "ωB97M-V in C-PCM": 4.9}}, {"celsius": 80, "barrier_by_ωB97M-V_kJ_per_mol": 49.7, "log10_of_the_rate_per_second_with_1_mol_per_L_of_etchant_with_its_parts_together": {"ωB97M-V": 5.5, "PBE0-D3(BJ)": 6.6, "r²SCAN-D4": 6.8, "LC-ωPBE-D3(BJ)": 7.5, "ωB97M-V in C-PCM": 6.1}}], "ways_into_side_wells": [{"from": "intermediate 2", "to": "an intermediate with the bond whole, and no new group other than water on the metal", "point": "saddle 4", "what": "Between the two ends of its descents, In2–Cl6 breaks.", "unstable_mode_per_cm": "42i", "that_mode_mostly_changes": ["In2–Cl6"], "free_energy_at_25_C_kJ_per_mol": {"ωB97M-V": 8.1, "PBE0-D3(BJ)": 18.3, "r²SCAN-D4": 12.2, "LC-ωPBE-D3(BJ)": -3.9, "ωB97M-V in C-PCM": -4.1}, "energy_without_thermal_terms_by_ωB97M-V_kJ_per_mol": -52.5, "centre": "In2", "centre's_charge": 1.16, "centre's_neighbours": [{"atoms": "In2–P5", "group": "PH₃, which leaves", "length_ang": 2.583, "bond_order": 0.61, "charge": 0.27}, {"atoms": "In2–O1", "group": "OH₂", "length_ang": 2.285, "bond_order": 0.27, "charge": -0.74, "hydrogen_bonds_accepted": 0, "angle_from_the_leaving_atom": 90}, {"atoms": "In2–Cl3", "group": "Cl", "length_ang": 2.433, "bond_order": 0.69, "charge": -0.54, "hydrogen_bonds_accepted": 0, "angle_from_the_leaving_atom": 108}, {"atoms": "In2–Cl4", "group": "Cl", "length_ang": 2.409, "bond_order": 0.72, "charge": -0.51, "hydrogen_bonds_accepted": 0, "angle_from_the_leaving_atom": 143}, {"atoms": "In2–Cl6", "group": "Cl", "length_ang": 3.487, "bond_order": 0.12, "charge": -0.74, "hydrogen_bonds_accepted": 2, "angle_from_the_leaving_atom": 63}, {"atoms": "In2–O8", "group": "OH₂", "length_ang": 2.296, "bond_order": 0.27, "charge": -0.74, "hydrogen_bonds_accepted": 0, "angle_from_the_leaving_atom": 85}]}], "net_reaction": {"about": "That bond's reaction with the neutral reagent, between separate molecules in the continuum with no explicit water, each at 1 mol/L but for water, which is pure. Against eight measured equilibria, ωB97M-V's net reactions are 28 kJ/mol (109%) too favourable for the four in which HF replaces a borate's OH, and 6 (47%) off on average for the rest.", "smiles": "Cl + [OH2]->[In]([PH2])([Cl])[Cl] >> P + [OH2]->[In]([Cl])([Cl])[Cl]", "free_energy_at_25_C_kJ_per_mol": {"ωB97M-V": -50.0, "PBE0-D3(BJ)": -42.5, "r²SCAN-D4": -47.2, "LC-ωPBE-D3(BJ)": -51.2, "CCSD(T)": -51.1, "ωB97M-V in C-PCM": -46.0}, "energy_without_thermal_terms_by_ωB97M-V_kJ_per_mol": -50.1}, "other_saddles_or_held_points": {"about": "These are the structures' own B3LYP-D4 energies, with no thermal terms, above the reactants' complex. None is on the paths above.", "list": [{"between": ["the reactants' complex", "an intermediate with the bond whole, and no new group other than water on the metal"], "is_a_saddle": true, "energy_kJ_per_mol": 47.2, "changing_bonds_ang": ["P–H 1.64", "O–H 1.31"]}, {"between": ["the reactants' complex", "intermediate 2"], "is_a_saddle": true, "energy_kJ_per_mol": 48.0, "changing_bonds_ang": ["P–H 1.60", "O–H 1.36"]}]}, "starts_in_the_search": 10321, "series": ["InCl₂(H₂O) bound to an element of group V, in which what changes is the group that leaves", "InCl₂(H₂O)–PH₂ with each etchant"], "structures_ang": {"the separate cluster": ["O -1.457 1.219 0.413", "In -0.078 -0.555 0.003", "P 2.156 0.456 -0.484", "Cl -1.442 -1.635 -1.698", "Cl -0.651 -1.696 2.074", "H -1.400 1.918 -0.262", "H -2.404 1.009 0.494", "H 2.559 -0.665 -1.261", "H 2.718 -0.049 0.721"], "the reactants' complex": ["O 0.712 0.350 -1.802", "In 0.695 -1.762 -1.089", "Cl 0.545 -2.802 -3.277", "Cl -1.651 -1.912 -0.282", "P 2.582 -2.049 0.526", "Cl 2.263 2.125 0.156", "O -0.569 1.971 1.024", "O -0.846 -0.180 2.359", "O -1.777 1.334 -1.212", "H -0.184 0.768 -1.764", "H 1.285 0.914 -1.210", "H 2.212 -3.392 0.819", "H 1.818 -1.502 1.594", "H 0.412 2.056 0.758", "H -1.087 1.793 0.172", "H -0.658 1.112 1.600", "H -1.098 -0.839 1.680", "H 0.005 -0.494 2.708", "H -2.322 0.537 -1.079", "H -2.337 1.974 -1.680"], "saddle 1": ["O -1.122 -0.265 -1.043", "In 0.894 0.277 -1.836", "Cl 0.013 2.463 -2.596", "Cl 2.264 1.080 0.069", "P 1.787 -1.180 -3.664", "Cl 0.776 -2.485 -0.315", "O 0.077 -1.591 2.548", "O -2.072 1.453 0.847", "O 0.046 0.880 2.246", "H -1.505 0.355 -0.369", "H -0.935 -1.117 -0.586", "H 2.963 -1.494 -2.931", "H 2.387 -0.092 -4.359", "H -2.931 1.239 1.247", "H -0.795 -1.956 2.772", "H 0.294 -1.952 1.647", "H -0.807 1.142 1.761", "H -2.138 2.379 0.558", "H 0.021 -0.175 2.404", "H 0.784 1.037 1.600"], "intermediate 1": ["O 0.263 -2.841 -0.231", "In 0.070 1.055 2.052", "Cl 0.632 2.442 0.080", "Cl 1.679 -0.812 1.817", "P 0.105 2.257 4.258", "Cl -2.046 -0.022 1.340", "O 2.119 0.359 -1.878", "O 0.154 -1.255 -2.253", "O -1.975 0.135 -1.866", "H 0.629 -2.279 0.485", "H -2.042 0.193 -0.889", "H -0.565 1.189 4.918", "H -1.098 2.958 3.961", "H -0.693 -0.689 -2.136", "H 1.755 1.044 -1.278", "H 2.377 0.836 -2.683", "H 0.952 -0.620 -2.140", "H 0.180 -1.911 -1.464", "H -0.624 -3.091 0.074", "H -1.873 1.052 -2.166"], "saddle 2": ["O 0.374 -0.222 -2.245", "In -1.121 -2.236 1.084", "Cl 1.173 -2.212 1.933", "Cl -0.956 -3.108 -1.192", "P -2.142 0.079 1.080", "Cl -2.246 -3.964 2.349", "O 2.295 -0.041 -0.238", "O -0.915 1.801 -0.997", "O 1.299 2.474 0.390", "H -0.514 1.076 -1.554", "H 1.865 3.166 0.015", "H -3.535 -0.090 0.976", "H -1.998 0.590 2.383", "H 1.768 1.627 0.207", "H 2.058 -0.706 0.438", "H 3.236 -0.186 -0.422", "H -1.546 1.061 -0.024", "H -0.132 2.176 -0.506", "H 1.123 -0.221 -1.604", "H -0.085 -1.065 -2.073"], "intermediate 2": ["O -0.896 -1.174 -0.016", "In 0.137 0.055 -1.652", "Cl -1.999 1.303 -2.175", "Cl 1.726 1.420 -3.016", "P 0.552 1.852 0.361", "Cl -0.195 -1.798 -3.241", "O 1.179 -1.514 1.751", "O 2.006 -1.044 -0.794", "O -3.019 0.328 0.721", "H -0.277 -1.328 0.737", "H -1.688 -0.701 0.357", "H 1.813 1.841 0.990", "H -0.304 1.813 1.478", "H 0.449 3.205 -0.013", "H 1.332 -0.827 2.420", "H 1.347 -2.358 2.201", "H 1.886 -1.230 0.171", "H 2.816 -0.512 -0.867", "H -3.873 -0.131 0.723", "H -2.991 0.800 -0.135"], "saddle 3": ["O 1.469 0.139 1.294", "In 0.550 -1.870 1.028", "Cl 2.604 -2.451 -0.200", "Cl 0.865 -2.835 3.229", "P 0.749 0.068 -2.294", "Cl -1.003 -3.238 -0.260", "O -2.183 0.956 -0.238", "O -1.211 -0.607 1.716", "O 0.139 2.253 0.503", "H 0.953 0.949 0.972", "H 2.342 0.187 0.870", "H 1.942 0.705 -1.866", "H 0.343 1.133 -3.142", "H 1.373 -0.676 -3.330", "H -2.183 0.543 -1.118", "H -3.066 1.344 -0.128", "H -1.936 -1.143 2.077", "H -1.619 -0.056 0.992", "H 0.582 2.686 -0.243", "H -0.711 1.912 0.141"], "the products' complex": ["O 1.551 -1.991 0.647", "In -0.590 -1.334 1.181", "Cl -1.419 -3.577 0.555", "Cl -2.740 -0.126 1.401", "P -1.875 2.100 -1.554", "Cl -0.040 -1.718 3.559", "O 2.579 0.322 -0.363", "O 0.428 0.727 1.246", "O -0.494 -0.881 -1.083", "H 2.068 -1.242 0.258", "H 2.056 -2.291 1.421", "H -1.667 2.950 -0.440", "H -1.699 3.101 -2.543", "H -3.290 2.158 -1.526", "H 3.461 0.658 -0.135", "H 2.492 0.444 -1.322", "H 1.204 0.768 0.633", "H -0.158 1.460 0.995", "H -0.871 0.000 -1.321", "H -0.996 -1.527 -1.608"], "saddle 4": ["O -1.455 -1.858 -1.101", "In -0.032 -0.080 -1.285", "Cl -0.711 0.350 -3.581", "Cl 1.831 -1.608 -1.312", "P -1.547 1.314 0.275", "Cl 0.510 -0.360 2.148", "O 2.383 1.910 1.146", "O 1.353 1.751 -1.277", "O -1.031 -2.915 1.276", "H -2.390 -1.602 -1.161", "H -1.348 -2.319 -0.211", "H -0.887 2.251 1.082", "H -2.483 2.095 -0.431", "H -2.344 0.567 1.151", "H 3.315 1.645 1.198", "H 1.880 1.162 1.550", "H -0.478 -2.180 1.637", "H 1.817 1.849 -0.389", "H 2.054 1.709 -1.948", "H -0.437 -3.681 1.234"]}, "run_times": ["search by a learned potential (OrbMol-v2) plus a model of solvation, 6 runs (11 to 20 atoms): 124 to 1,715 s each on 16 vCPUs (AMD EPYC, Intel Xeon).", "convergence of saddles, with the descents to their ends, by B3LYP-D4 in C-PCM water, in PySCF, 7 runs (20 atoms): 451 to 720 s each on 8 vCPUs (AMD EPYC, Intel Xeon).", "relaxation of the lowest candidates by B3LYP-D4 in C-PCM water, in PySCF, 4 runs (20 atoms): 299 to 478 s each on 8 vCPUs (AMD EPYC, Intel Xeon).", "vibrations by B3LYP-D4 in C-PCM water, in PySCF, 8 runs (20 atoms): 433 to 610 s each on 16 vCPUs (AMD EPYC, Intel Xeon).", "def2-TZVPD single points in PySCF, in four functionals in SMD water, and in ωB97M-V also in C-PCM and a vacuum, 15 runs (2 to 20 atoms): 9 to 726 s each on 4 vCPUs (AMD EPYC, Intel Xeon).", "search by a learned potential (OrbMol-v2) plus a model of solvation, 4 runs (2 to 9 atoms): 9 to 198 s each on 4 vCPUs (AMD EPYC).", "relaxation of the lowest candidates by B3LYP-D4 in C-PCM water, in PySCF, 5 runs (2 to 11 atoms): 14 to 324 s each on 4 vCPUs (AMD EPYC).", "vibrations by B3LYP-D4 in C-PCM water, in PySCF, 5 runs (2 to 11 atoms): 7 to 212 s each on 4 vCPUs (AMD EPYC)."]}